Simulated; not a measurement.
{"conductor": "Ru (hcp)", "space_group": "P6_3/mmc (194)", "shape": "a free-standing (11-20) film", "atoms_in_the_bare_cut's_repeat": "Ru20", "nominal_thickness_nm_at_r²SCAN's_lattice": 1.35, "series": ["The (11-20) films of Ru (hcp)"], "about": "The ballistic conductance counts the channels that are open along the current, with the atoms at rest. It's the most that this perfect periodic structure could pass, with ideal contacts, and isn't a resistivity: a real line conducts far less once it's longer than a mean free path, and roughness can scatter its surface's states most.", "method": "Plane-wave PAW DFT in VASP, in r²SCAN, PBEsol and RPBE, at 450 eV, with the datasets Ru_pv, about 15 Å of vacuum and no dipole correction. The structure is r²SCAN's, and in PBEsol and RPBE it's scaled evenly to that method's own bulk volume, without being relaxed again. The self-consistent run, which gives the work function, has a Gaussian smearing of 0.06 eV, and k-points that span 60 Å or more. In its fixed potential we took the bands and their slopes at 110 k-points in r²SCAN. Our own script then continued each level linearly across its cell of that mesh, found the chemical potential at 300 K, and averaged the number of open channels over the electrons' energies. The bulk's values are calculated likewise, along the same direction. The nominal thickness is that of a layer that holds the conductor's atoms at the bulk's mean volume for an atom. The excess energy is at 0 K, over as much of the bulk crystal as its atoms make. 1 fΩ m² is 10⁻¹⁵ Ω m², and one quantum is 77.5 µS.", "structure_found_by": "It's a flat cut through the crystal. It keeps r²SCAN's bulk lattice along its plane, in the shortest repeat. PBEsol relaxed all its atoms, both as cut and from a shaken start with no symmetry. The shaken one ended no lower, to within 7 meV, so r²SCAN then relaxed the other. Longer repeats and other packings weren't searched, so it needn't be the lowest form, and a real film might reconstruct or break up. r²SCAN's relaxation has 0.1 eV of smearing, and k-points that span 40 Å or more. With those it also tried a start with parallel moments and one with mixed signs. The cell is 0.234 eV lower with moments, so it was relaxed again with them, and the other methods start from those. Each method's final run also started from larger moments, whose state is taken, with no further relaxation, if it's over 3 meV lower. Another magnetic order may be lower still.", "tests": "Our sums gave free electrons' exact conductance within 1% in one, two and three dimensions, but they can miscount at a node or a small gap, usually upwards, unless the mesh there is very fine. Several metals' bulk conductances are within about 1% of those that a second code, our DFT code, gave by another method, and CoSi's and CuAl2's within 3%. A finer mesh moved most tested bulks' by at most about 1%. In seven films, of Cu, Ru, Mo, NiAl, MoP, CoSi and NbAs, a cutoff of 600 eV, 5 Å more vacuum, denser k-points or a finer mesh for the bands moved r²SCAN's conductance by at most 1.1%, its excess energy by 0.4% and its work function by 0.03 eV (0.7%). ", "lab_check": "The conductance hasn't been checked against measurements. The work functions missed our check, on 24 clean faces of ten elements, in films of 1.5 nm or more, against Derry, Kern and Worth's recommended values (as arXiv:1902.07811 quotes them). On average r²SCAN's were 0.28 eV (5.9%) off, PBEsol's 0.20 eV (4.2%) and RPBE's 0.41 eV (8.7%), mostly too low, where our mark was 5%. Their changes between faces were 38 to 43% off, against a mark of 35%, though about 89% had the right sign.", "doubts": ["Some of these results are doubtful; see the notes after them."], "results": {"r²SCAN": {"ballistic_conductance_along": {"[0001]": {"in_quanta_of_2e2_over_h_per_nm_of_width": 17.7, "per_area_of_the_cross_section_per_fOhm_m2": 1.01, "the_bulk's_per_fOhm_m2": 1.68, "over_the_bulk's": 0.604, "quanta_with_the_chemical_potential_shifted_by_eV": {"-0.2": 18.0, "-0.1": 17.5, "+0.1": 18.8, "+0.2": 19.6}, "percent_in_the_up_spin": 49, "conductivity_over_the_bulk's_if_all_states_had_one_lifetime": 0.346}, "[1-100]": {"in_quanta_of_2e2_over_h_per_nm_of_width": 13.1, "per_area_of_the_cross_section_per_fOhm_m2": 0.749, "the_bulk's_per_fOhm_m2": 1.41, "over_the_bulk's": 0.533, "quanta_with_the_chemical_potential_shifted_by_eV": {"-0.2": 11.3, "-0.1": 12.3, "+0.1": 14.7, "+0.2": 15.2}, "percent_in_the_up_spin": 55, "conductivity_over_the_bulk's_if_all_states_had_one_lifetime": 0.238}}, "density_of_states_at_the_chemical_potential_per_eV_and_atom_of_the_conductor": 0.934, "the_bulk's_density_of_states": 0.771, "work_function_eV": 4.39, "excess_energy_eV_per_atom": 0.443, "excess_energy_per_nominal_surface_J_m2": 3.55, "moments_in_the_atoms'_spheres_muB": {"least": -0.02, "most": 0.99, "sum": 3.76}}, "PBEsol": {"lengths_scaled_by": 0.9942, "ballistic_conductance_along": {"[0001]": {"in_quanta_of_2e2_over_h_per_nm_of_width": 18.8, "per_area_of_the_cross_section_per_fOhm_m2": 1.08, "the_bulk's_per_fOhm_m2": 1.69, "over_the_bulk's": 0.639, "quanta_with_the_chemical_potential_shifted_by_eV": {"-0.2": 19.8, "-0.1": 20.0, "+0.1": 19.2, "+0.2": 21.6}, "percent_in_the_up_spin": 49, "conductivity_over_the_bulk's_if_all_states_had_one_lifetime": 0.32}, "[1-100]": {"in_quanta_of_2e2_over_h_per_nm_of_width": 14.6, "per_area_of_the_cross_section_per_fOhm_m2": 0.842, "the_bulk's_per_fOhm_m2": 1.42, "over_the_bulk's": 0.594, "quanta_with_the_chemical_potential_shifted_by_eV": {"-0.2": 11.7, "-0.1": 13.6, "+0.1": 13.8, "+0.2": 15.6}, "percent_in_the_up_spin": 49, "conductivity_over_the_bulk's_if_all_states_had_one_lifetime": 0.243}}, "density_of_states_at_the_chemical_potential_per_eV_and_atom_of_the_conductor": 1.19, "the_bulk's_density_of_states": 0.777, "work_function_eV": 4.54, "excess_energy_eV_per_atom": 0.479, "excess_energy_per_nominal_surface_J_m2": 3.88, "moments_in_the_atoms'_spheres_muB": {"least": 0.0, "most": 0.1, "sum": 0.4}}, "RPBE": {"lengths_scaled_by": 1.0099, "ballistic_conductance_along": {"[0001]": {"in_quanta_of_2e2_over_h_per_nm_of_width": 18.0, "per_area_of_the_cross_section_per_fOhm_m2": 1.02, "the_bulk's_per_fOhm_m2": 1.65, "over_the_bulk's": 0.618, "quanta_with_the_chemical_potential_shifted_by_eV": {"-0.2": 19.2, "-0.1": 18.8, "+0.1": 19.1, "+0.2": 21.0}, "percent_in_the_up_spin": 50, "conductivity_over_the_bulk's_if_all_states_had_one_lifetime": 0.337}, "[1-100]": {"in_quanta_of_2e2_over_h_per_nm_of_width": 13.6, "per_area_of_the_cross_section_per_fOhm_m2": 0.772, "the_bulk's_per_fOhm_m2": 1.38, "over_the_bulk's": 0.558, "quanta_with_the_chemical_potential_shifted_by_eV": {"-0.2": 11.4, "-0.1": 12.9, "+0.1": 14.9, "+0.2": 14.8}, "percent_in_the_up_spin": 50, "conductivity_over_the_bulk's_if_all_states_had_one_lifetime": 0.251}}, "density_of_states_at_the_chemical_potential_per_eV_and_atom_of_the_conductor": 1.06, "the_bulk's_density_of_states": 0.845, "work_function_eV": 4.24, "excess_energy_eV_per_atom": 0.397, "excess_energy_per_nominal_surface_J_m2": 3.11, "moments_in_the_atoms'_spheres_muB": {"least": 0.0, "most": 0.5, "sum": 2.04}}, "PBEsol+SOC": {"no_result": "It's magnetic in PBEsol, and we added spin–orbit coupling only where there are no moments."}}, "agreement_on_the_conductance_per_area": {"[0001]": {"range_across_methods_as_percent_of_their_mean": 6, "it_is": "below the bulk's in every method"}, "[1-100]": {"range_across_methods_as_percent_of_their_mean": 12, "it_is": "below the bulk's in every method"}}, "inside_the_film": {"about": "In r²SCAN. The shares of the conductance along [0001] weigh each state by its projections on the atoms' spheres, which favour d orbitals.", "layers": 10, "spacings_of_the_top_layers_in_the_bulk_and_here_A": [[1.354, 1.263], [1.354, 1.338], [1.354, 1.371]], "percent_of_the_conductance_by_layer_from_the_top": [["Ru2", 12.6], ["Ru2", 9.6], ["Ru2", 9.5], ["Ru2", 9.1], ["Ru2", 9.2], ["Ru2", 9.2], ["Ru2", 9.1], ["Ru2", 9.5], ["Ru2", 9.6], ["Ru2", 12.6]]}, "structure_in_r²SCAN": {"repeat_A": [[4.2646, 0.0, 0.0], [0.0, 4.6915, 0.0]], "currents'_directions": {"[0001]": [1.0, 0.0, 0.0], "[1-100]": [0.0, 1.0, 0.0]}, "atoms_A": [["Ru", 3.198, 3.116, 7.598], ["Ru", 1.066, 1.576, 7.598], ["Ru", 3.198, 0.747, 8.86], ["Ru", 1.066, -0.747, 8.86], ["Ru", 3.198, 3.127, 10.199], ["Ru", 1.066, 1.565, 10.199], ["Ru", 3.198, 0.777, 11.569], ["Ru", 1.066, -0.777, 11.569], ["Ru", 3.198, 3.129, 12.925], ["Ru", 1.066, 1.562, 12.925], ["Ru", 3.198, 0.783, 14.275], ["Ru", 1.066, -0.783, 14.275], ["Ru", 3.198, 3.123, 15.631], ["Ru", 1.066, 1.569, 15.631], ["Ru", 3.198, 0.781, 17.001], ["Ru", 1.066, -0.781, 17.001], ["Ru", 3.198, 3.093, 18.34], ["Ru", 1.066, 1.599, 18.34], ["Ru", 3.198, 0.77, 19.602], ["Ru", 1.066, -0.77, 19.602]], "their_moments_muB": [1.01, 1.01, -0.01, -0.01, 0.0, 0.0, -0.01, -0.01, -0.01, -0.01, -0.01, -0.01, -0.01, -0.01, 0.0, 0.0, -0.01, -0.01, 1.01, 1.01]}, "notes_on_the_results": {"doubts": ["It has moments in r²SCAN, unlike the bulk in these runs. r²SCAN tends to overestimate a metal's moments, so they may be too large or spurious.", "The methods differ by over half on the largest moment, which is part of their spread."]}, "run_times": ["r²SCAN relaxation of a bulk crystal, in VASP, 2 runs (2 atoms): 24 to 67 s each on 16 vCPUs (AMD EPYC).", "r²SCAN bands of a bulk crystal, in VASP (2 atoms): 178 s on 16 vCPUs (AMD EPYC).", "PBEsol relaxation of a bulk crystal, in VASP, 2 runs (2 atoms): 9 to 29 s each on 16 vCPUs (AMD EPYC).", "PBEsol bands of a bulk crystal, in VASP (2 atoms): 74 s on 16 vCPUs (AMD EPYC).", "RPBE relaxation of a bulk crystal, in VASP, 2 runs (2 atoms): 18 to 44 s each on 16 vCPUs (AMD EPYC, Intel Xeon).", "RPBE bands of a bulk crystal, in VASP (2 atoms): 67 s on 16 vCPUs (AMD EPYC).", "PBEsol bands with spin–orbit coupling of a bulk crystal, in VASP (2 atoms): 340 s on 16 vCPUs (AMD EPYC).", "PBEsol relaxation of a film, in VASP, 2 runs (20 atoms): 1,055 to 1,678 s each on 16 vCPUs (AMD EPYC).", "r²SCAN relaxation of a film, in VASP, 2 runs (20 atoms): 1,675 to 3,843 s each on 16 vCPUs (AMD EPYC).", "r²SCAN single point of a film, in VASP, 3 runs (20 atoms): 1,941 to 5,370 s each on 16 vCPUs (AMD EPYC, Intel Xeon).", "r²SCAN bands of a film, in VASP (20 atoms): 8,208 s on 16 vCPUs (AMD EPYC).", "r²SCAN single point of a bulk crystal, in VASP (2 atoms): 169 s on 16 vCPUs (AMD EPYC).", "PBEsol bands of a film, in VASP (20 atoms): 3,614 s on 16 vCPUs (Intel Xeon).", "PBEsol single point of a film, in VASP (20 atoms): 1,584 s on 16 vCPUs (AMD EPYC).", "PBEsol single point of a bulk crystal, in VASP (2 atoms): 39 s on 16 vCPUs (Intel Xeon).", "RPBE bands of a film, in VASP (20 atoms): 4,266 s on 16 vCPUs (AMD EPYC).", "RPBE single point of a film, in VASP (20 atoms): 1,480 s on 16 vCPUs (Intel Xeon).", "RPBE single point of a bulk crystal, in VASP (2 atoms): 88 s on 16 vCPUs (AMD EPYC)."]}